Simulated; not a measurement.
{"formula": "YbIr6Si4", "space_group": "P-6m2", "property": "plasma frequency and Fermi velocity", "method": {"name": "r²SCAN", "program": "The DFT code and BoltzTraP2 26.3.1", "known_error": "In our tests on 28 metals, its plasma frequencies missed the measured ones by 13% in the median and were mostly too high, most of all in the magnets Fe and FeSn, at 1.7 and 2.6 times the measured."}, "notes": ["BoltzTraP2 interpolated the bands from 791 irreducible k-points. The sums over the Fermi surface are at 300 K, without spin–orbit coupling. The plasma frequency is Drude's, unscreened. All electrons are taken to have one mean free path λ, which isn't calculated. Correlations that make electrons heavier are left out.", "These are the figures of the magnetic order that is given, and can change much with that order.", "The remaining notes are on the crystal's structure and ground state.", "r²SCAN binds trivalent Yb too weakly, by about 0.6 eV for each Yb atom beyond its usual error, and divalent YbCl₂ by 0.4, in our tests against measurement. It also puts Yb's filled 4f levels too high, which narrows the gap of a compound of divalent Yb or closes it.", "r²SCAN can give a metal moments that are too large, or that the real one lacks, and can choose the wrong order."], "caution": "The crystal's structure or ground state is in some doubt; see the notes after the results.", "structure": {"cell": {"a": 6.997, "c": 3.792}, "sites": [["Yb", "1a", 0, 0, 0], ["Ir", "3j", 0.5332, 0.4668, 0], ["Ir", "3k", 0.1983, 0.8017, 0.5], ["Si", "1c", "1/3", "2/3", 0], ["Si", "3k", 0.8045, 0.1955, 0.5]], "relaxed_in": "r²SCAN", "starting_structure": "a guess, made by putting other elements into another crystal's structure, and relaxing or resizing it with learned potentials"}, "values": {"plasma_frequency_eV": 2.22, "rms_fermi_velocity_1e5_m_per_s": 1.83, "resistivity_times_mean_free_path_1e-16_ohm_m2": 24.3, "lowest_plasma_frequency_eV": 1.84, "highest_plasma_frequency_eV": 2.82, "resistivity_times_mean_free_path_along_best_axis_1e-16_ohm_m2": 15.3, "resistivity_times_mean_free_path_along_worst_axis_1e-16_ohm_m2": 34.3}, "ground_state": {"method": "r²SCAN", "program": "dft", "energy_above_hull_meV_per_atom": 0, "magnetic_order": "antiferromagnetic"}, "notes_on_the_results": {"notes": ["The plasma frequency is 1.84 eV in the ab plane and 2.82 along c, with a root mean square of 2.22. On their own k-mesh, these sums have 0.82 states per eV and atom at the Fermi level.", "The resistivity times λ is 34.3 × 10⁻¹⁶ Ω m² in the ab plane and 15.3 along c, with a harmonic mean of 24.3.", "The remaining notes are on the crystal's structure and ground state.", "Spin–orbit coupling takes the ground state's density of states at the Fermi level from 0.67 to 0.87 per eV per atom. So large a change may come from a sharp peak, and is then unreliable.", "Spin–orbit coupling takes the ground state's largest spin moment from 0.41 to 0.28 μB."]}, "run_times": {"this_property": ["r²SCAN single point with band energies, 9 runs (22 atoms, 270 k-points, spin-polarised): from 77 s (bands at 263 k-points) to 6.7 min (bands at 126 k-points) on 16 vCPUs, summing to 25 min.", "BoltzTraP2, band interpolation and Boltzmann transport, 4 runs (22 atoms, 24 bands): from 5 s (54 irreducible k-points) to 11 s (791 irreducible k-points) on 4 vCPUs (AMD EPYC), summing to 28 s.", "Together these used 6.8 vCPU-hours."]}}